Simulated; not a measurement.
{"formula": "Ca2Au4SnGe3", "space_group": "P-4m2", "property": "plasma frequency and Fermi velocity", "method": {"name": "r²SCAN", "program": "The DFT code and BoltzTraP2 26.3.1", "known_error": "In our tests on 28 metals, its plasma frequencies missed the measured ones by 13% in the median and were mostly too high, most of all in the magnets Fe and FeSn, at 1.7 and 2.6 times the measured."}, "notes": ["BoltzTraP2 interpolated the bands from 594 irreducible k-points. The sums over the Fermi surface are at 300 K, without spin–orbit coupling. The plasma frequency is Drude's, unscreened. All electrons are taken to have one mean free path λ, which isn't calculated. Correlations that make electrons heavier are left out."], "structure": {"cell": {"a": 4.387, "c": 11.122}, "sites": [["Ca", "2g", 0, 0.5, 0.2297], ["Au", "1a", 0, 0, 0], ["Au", "1b", 0.5, 0.5, 0], ["Au", "2g", 0, 0.5, 0.6492], ["Sn", "1c", 0.5, 0.5, 0.5], ["Ge", "1d", 0, 0, 0.5], ["Ge", "2g", 0, 0.5, 0.8709]], "relaxed_in": "r²SCAN", "starting_structure": "a calculated one from the Alexandria database"}, "values": {"plasma_frequency_eV": 5.11, "rms_fermi_velocity_1e5_m_per_s": 7.75, "resistivity_times_mean_free_path_1e-16_ohm_m2": 15.3, "lowest_plasma_frequency_eV": 5.02, "highest_plasma_frequency_eV": 5.15, "resistivity_times_mean_free_path_along_best_axis_1e-16_ohm_m2": 14.7, "resistivity_times_mean_free_path_along_worst_axis_1e-16_ohm_m2": 16.7}, "ground_state": {"method": "r²SCAN", "program": "dft", "energy_above_hull_meV_per_atom": 48, "magnetic_order": "none"}, "notes_on_the_results": {"notes": ["The plasma frequency is 5.15 eV in the ab plane and 5.02 along c, with a root mean square of 5.11. On their own k-mesh, these sums have 0.36 states per eV and atom at the Fermi level.", "The resistivity times λ is 14.7 × 10⁻¹⁶ Ω m² in the ab plane and 16.7 along c, with a harmonic mean of 15.3."]}, "run_times": {"this_property": ["r²SCAN single point with band energies (10 atoms, 200 k-points, bands at 50 k-points): 31 s on 4 vCPUs (AMD EPYC).", "r²SCAN single point with band energies, 6 runs (10 atoms, 200 k-points): from 11 s (bands at 105 k-points) to 45 s (bands at 594 k-points) on 16 vCPUs (AMD EPYC), summing to 3.2 min.", "BoltzTraP2, band interpolation and Boltzmann transport, 4 runs (10 atoms, 6 bands): from 7 s (252 irreducible k-points) to 9 s (594 irreducible k-points) on 4 vCPUs (Intel Xeon), summing to 32 s.", "Together these used 55 vCPU-minutes."]}}